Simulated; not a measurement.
{"formula": "Bi2MgSe4", "space_group": "Fd-3m", "property": "band gap", "method": {"name": "HSE06, without phonons or spin–orbit coupling, but for the values that name the coupling", "program": "dft", "known_error": "In our tests on 56 compounds of Tl, Pb or Bi, HSE06 without spin–orbit coupling missed the measured gap by 0.5 eV on average, and was usually too wide."}, "notes": ["HSE06's band edges were sought on its k-mesh, at points where the ground state's bands lie at or near their edges, and where its own levels pointed to a narrower gap. So a place that symmetry doesn't fix is usually taken from those bands, and is only rough.", "The change that spin–orbit coupling makes to the gap is from HSE06 made self-consistent with it.", "In our tests on 16 gaps under 4 eV, HSE06 with the coupling was 0.2 eV narrower than measured on average, and it can be 1 eV narrower in an ionic crystal.", "Coordinates of k are in the reciprocal axes of the conventional cell."], "values": {"band_gap_eV": 1.77, "gap_type": "indirect", "valence_top_at": "X", "conduction_bottom_at": "Γ", "least_direct_gap_eV": 2.38, "least_direct_gap_at": "near k = (0.43, 0.43, 0.43)", "band_gap_with_spin_orbit_eV": 1.37, "least_direct_gap_with_spin_orbit_eV": 1.84}, "structure": {"origin_choice": 2, "cell": {"a": 11.796}, "sites": [["Bi", "16c", 0, 0, 0], ["Mg", "8b", 0.375, 0.375, 0.375], ["Se", "32e", 0.2481, 0.2481, 0.2481]], "relaxed_in": "r²SCAN+rVV10", "starting_structure": "a calculated one from the Alexandria database"}, "ground_state": {"method": "r²SCAN+rVV10", "program": "dft", "energy_above_hull_meV_per_atom": 56, "band_gap_eV": 1.57, "band_gap_with_spin_orbit_eV": 1.12, "magnetic_order": "none"}, "run_times": {"this_property": ["HSE06 single point with band energies, 3 runs (14 atoms): from 10 s (2×2×2 k-mesh, bands at 1 k-point) to 23 s (3×3×3 k-mesh, bands at 4 k-points) on 16 vCPUs, summing to 49 s.", "HSE06+SOC single point with band energies (14 atoms, 2×2×2 k-mesh, bands at 1 k-point): 39 s on 32 vCPUs (Intel Xeon).", "Together these used 34 vCPU-minutes."]}}